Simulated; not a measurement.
{"formula": "KCuTeBr6", "space_group": "C2", "property": "refractive index and optical absorption", "method": {"name": "r²SCAN+rVV10 by independent particles, moved to HSE06's gap, without excitons, local fields, phonons or spin–orbit coupling", "program": "dft", "known_error": "In our tests on 54 crystals with direct gaps over 1.2 eV, it missed the refractive index measured below the gap by 3% on average, while Abbe numbers were about a quarter too high, and absorption near the edge was often only half the measured."}, "notes": ["If p, d or f levels of Te form a band edge, spin–orbit coupling mixes them, which can brighten a weak or forbidden transition, though not one that parity forbids, and can shrink the spread between polarisations.", "The onsets share the error of HSE06's gap. In our tests on 80 compounds of Cu or Ag, HSE06 missed the measured gap by 0.35 eV on average, and was usually too narrow.", "Coordinates of k are in the reciprocal axes of the conventional cell.", "The remaining notes are on the crystal's structure and ground state.", "r²SCAN binds monovalent Cu in halides too weakly against divalent Cu and the metal, by 0.3 to 0.5 eV for each Cu atom in our tests against measurement. So it makes the real CuCl, CuBr and CuI unstable, and halides with less Cu too stable.", "r²SCAN+rVV10 puts Cu's and Ag's filled d levels too high, so such a compound's gap is typically 1 to 2 eV too narrow, and can close.", "With spin–orbit coupling a gap in r²SCAN+rVV10 is usually too narrow, so it needn't be nearer the real one than the gap without."], "caution": "Some of these results are doubtful; see the notes after them.", "structure": {"cell": {"a": 6.689, "b": 12.936, "c": 6.888, "beta": 97.1}, "sites": [["K", "2a", 0, 0, 0], ["Cu", "2b", 0, 0.3977, 0.5], ["Te", "2b", 0, 0.6892, 0.5], ["Br", "4c", 0.156, 0.5266, 0.2961], ["Br", "4c", 0.1996, 0.2077, 0.2061], ["Br", "4c", 0.2142, 0.8269, 0.3035]], "relaxed_in": "r²SCAN+rVV10", "starting_structure": "a calculated one from the Alexandria database"}, "values": {"refractive_index_at_long_wavelengths": 2.27, "electronic_permittivity": 5.16, "refractive_index_at_589_nm": 2.69, "refractive_index_at_589_nm_by_polarisation": {"perpendicular to the ab plane": 2.34, "along b": 2.79, "along a": 2.91}, "birefringence_at_long_wavelengths": 0.187, "birefringence_at_589_nm": 0.566, "abbe_number": null, "onset_of_direct_absorption_at_1_per_μm_eV": 2.27, "onset_above_band_gap_eV": 0.03, "onset_of_direct_absorption_at_10_per_μm_eV": 2.39, "direct_absorption_at_589_nm_per_μm": 0, "efficiency_of_an_ideal_solar_cell_0.5_μm_thick_by_direct_absorption_percent": 16.7}, "ground_state": {"method": "r²SCAN+rVV10", "program": "dft", "energy_above_hull_meV_per_atom": 70, "magnetic_order": "none"}, "notes_on_the_results": {"notes": ["Every transition is moved up by 0.98 eV, which makes the least direct gap 2.27 eV, as in HSE06. The band gap in HSE06 is 2.24 eV, and without phonons nothing is absorbed between the two.", "The transition across r²SCAN+rVV10's least direct gap, at a point near k = (0.11, 0, −0.33), is weak: its Kane energy 2|p|²/m is 0.21 eV, as a mean over polarisations. The first transition at that point whose mean Kane energy is 1 eV or more lies 2.81 eV higher.", "Some polarisation reaches 1 per μm at 2.27 eV, and at 2.42 eV all of them do, a spread of 0.15 eV. The first polarisation lies at 8° from a and the last nearly perpendicular to the ab plane, 87° apart.", "Up to 9 eV, the mean ε₂, smoothed by 0.1 eV, has peaks of 4.9 at 2.7 eV, 7.3 at 4.2 eV and 6.7 at 5.3 eV.", "The mean index rises by 0.1974 from 656 to 486 nm, for an Abbe number of 8.6, which doesn't count, since the crystal absorbs at or near those wavelengths.", "Sunlight (AM1.5G) offers 9.9 mA/cm² above the band gap of 2.24 eV, of which a film 500 nm thick on a mirror, with no reflection at its front, absorbs 9.4. With only the radiative loss of a perfect absorber with that gap, a film's efficiency would be 16.7%.", "Spin–orbit coupling, which is left out, narrows the least direct gap by 0.26 eV, and may move the onsets by as much. The absorption at 589 nm could then be much stronger."]}, "run_times": {"this_property": ["HSE06 single point with band energies (9 atoms, 4×4×4 k-mesh, bands at 4 k-points): 40 s on 16 vCPUs (Intel Xeon).", "r²SCAN+rVV10 single point with independent-particle optics (9 atoms, 60 k-points, 30-point k-mesh for the optics, 95 bands, k·p interpolation between the k-points): 61 s on 4 vCPUs (Intel Xeon).", "r²SCAN+rVV10 single point with independent-particle optics (9 atoms, 60 k-points, 1 k-point for the optics, 16 empty bands): 45 s on 4 vCPUs (Intel Xeon).", "Together these used 18 vCPU-minutes."]}}